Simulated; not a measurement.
{"formula": "Cs2NbSe2S", "space_group": "C2/m", "property": "refractive index and optical absorption", "method": {"name": "r²SCAN+rVV10 by independent particles, moved to HSE06's gap, without excitons, local fields, phonons or spin–orbit coupling", "program": "dft", "known_error": "In our tests on 54 crystals with direct gaps over 1.2 eV, it missed the refractive index measured below the gap by 3% on average, while Abbe numbers were about a quarter too high, and absorption near the edge was often only half the measured."}, "notes": ["The onsets share the error of HSE06's gap. In our tests on 150 semiconductors to which it gave 1 to 4 eV, HSE06 missed the measured gap by 0.3 eV on average, and was up to about 1 eV too narrow in ionic ones.", "Coordinates of k are in the reciprocal axes of the conventional cell.", "The remaining notes are on the crystal's structure and ground state.", "The gap in r²SCAN+rVV10 is typically 20 to 30% too narrow, by our tests."], "caution": "Some of these results are doubtful; see the notes after them.", "values": {"refractive_index_at_long_wavelengths": 2.12, "electronic_permittivity": 4.51, "refractive_index_at_589_nm": 2.32, "refractive_index_at_589_nm_by_polarisation": {"along b": 2.12, "at 6° from a": 2.35, "nearly perpendicular to the ab plane": 2.47}, "birefringence_at_long_wavelengths": 0.233, "birefringence_at_589_nm": 0.349, "abbe_number": null, "onset_of_direct_absorption_at_1_per_μm_eV": 2.09, "onset_above_band_gap_eV": 0.26, "onset_of_direct_absorption_at_10_per_μm_eV": 3.44, "direct_absorption_at_589_nm_per_μm": 1.3, "efficiency_of_an_ideal_solar_cell_0.5_μm_thick_by_direct_absorption_percent": 13.1}, "structure": {"cell": {"a": 14.451, "b": 7.449, "c": 10.415, "beta": 126.61}, "sites": [["Cs", "4i", 0.0809, 0, 0.3485], ["Cs", "4i", 0.2853, 0, 0.1795], ["Nb", "4i", 0.3963, 0, 0.8368], ["Se", "4i", 0.206, 0, 0.7721], ["Se", "4i", 0.3986, 0, 0.6079], ["S", "4g", 0, 0.2477, 0]], "relaxed_in": "r²SCAN+rVV10", "starting_structure": "a calculated one from the Open Quantum Materials Database"}, "ground_state": {"method": "r²SCAN+rVV10", "program": "dft", "energy_above_hull_meV_per_atom": 34, "magnetic_order": "none"}, "notes_on_the_results": {"notes": ["Every transition is moved up by 0.72 eV, which makes the least direct gap 2.07 eV, as in HSE06. The band gap in HSE06 is 1.83 eV, and without phonons nothing is absorbed between the two.", "The transition across r²SCAN+rVV10's least direct gap, at a point near k = (0, 0.37, 0.01), is forbidden or nearly so: its Kane energy 2|p|²/m is under 0.01 eV. The first transition at that point whose mean Kane energy is 1 eV or more lies 1.48 eV higher.", "Some polarisation reaches 1 per μm at 2.07 eV, and at 2.70 eV all of them do, a spread of 0.63 eV. The first polarisation lies at 23° from c and the last along b, 90° apart. In between, the strongest absorption falls back to 0.54 per μm, at 2.27 eV.", "Up to 9 eV, the mean ε₂, smoothed by 0.1 eV, has peaks of 0.41 at 2.6 eV, 3.9 at 3.6 eV, 6.8 at 4.4 eV and 5.4 at 6.7 eV.", "Light of 589 nm lies above the direct gap, so the index there is the real part of a complex one, which we haven't tested and which can change fast with the wavelength. The mean index rises by 0.1167 from 656 to 486 nm, for an Abbe number of 11.2, which doesn't count, since the crystal absorbs at or near those wavelengths.", "Sunlight (AM1.5G) offers 18.7 mA/cm² above the band gap of 1.83 eV, of which a film 500 nm thick on a mirror, with no reflection at its front, absorbs 9.4 by direct transitions. With only the radiative loss of a perfect absorber with that gap, a film's efficiency would be 13.1%.", "The remaining notes are on the crystal's structure and ground state.", "The crystal's relaxation began in space group P-1 with 12 atoms in the primitive cell, and ended within 0.03 Å of the higher symmetry of space group C2/m."]}, "run_times": {"this_property": ["HSE06 single point with band energies (12 atoms, 40 k-points, bands at 6 k-points): 45 s on 32 vCPUs (Intel Xeon).", "r²SCAN+rVV10 single point with independent-particle optics (12 atoms, 48 k-points, 155 bands, k·p interpolation between the k-points): 20 s on 16 vCPUs (AMD EPYC).", "r²SCAN+rVV10 single point with independent-particle optics (12 atoms, 48 k-points, 1 k-point for the optics, 31 empty bands): 33 s on 16 vCPUs (Intel Xeon).", "Together these used 38 vCPU-minutes."]}}